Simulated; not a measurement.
{"material": "amorphous Sr₀.₆Hf₀.₄O₁.₄ on Si", "family": "amorphous insulators on silicon, germanium and other cubic channels", "design": {"channel": "Si", "host": "Sr", "guest": "Hf", "share": 0.4, "nitrogen": 0}, "what": "one periodic stack of amorphous Sr₀.₆Hf₀.₄O₁.₄ and Si(001), with two interfaces", "formula": "Hf18Sr27O79Si88", "method": "A stack is periodic, with two abrupt interfaces on Si(001), and has no native oxide, interlayer, hydrogen or fixed charge. The insulator has just enough extra anions to take the electrons of the faces' cut bonds. The insulator was melted and quenched between the faces by the learned potential PET-MAD, with every mass set to 25 u, under restraints that keep the channel whole, its back bonds free of anions, the anions apart and the film unpolarised. Then r²SCAN relaxed it for up to about eight steps at one k-point, with the channel's inner planes held, and lined up the two sides by the potentials at their atoms. The insulator's edges are medians over 6 cells of the glass alone, which PET-MAD quenched and r²SCAN relaxed. They are from PBE0 with 1/ε∞ of exact exchange, in one snapshot of PET-MAD's zero-point and 300 K vibrations. The channel's edges are HSE06's at r²SCAN's lattice, with the valence edge raised as spin–orbit coupling raises r²SCAN's. The code is our DFT code, but for the channel's lattice and spin–orbit shift and the glass's ε∞, which are VASP's.", "check_against_measurements": {"summary": "This method failed its check, against internal photoemission from one group on 12 channels and photoemission from seven groups on silicon. Between channels, a change in the insulator's conduction edge over the channel's valence edge was 0.68 eV off (root mean square), where 0.5 was allowed and predicting no change gives 0.70. A change of insulator was 0.69 eV off for electrons, against 0.64, and 0.87 for holes, against 0.92. Without silica, both were about twice as far off as predicting no change. Against internal photoemission, the conduction edges of insulators other than silica lay 0.5 eV too low on silicon, on average, and 0.5 eV too high on germanium. Barriers for holes were 0.7 eV too high on average, and Al₂O₃'s and HfO₂'s on silicon 0.9 to 2.3 eV too high. Nine of the alloy channels weren't compared, SiGe among them. The channel's gap, which the barrier for electrons subtracts, is unchecked, as are the density, the permittivity and the bonds.", "properties": {}}, "caveats": ["The potential feels no long-range field, and it sets where the ions near the interface end up, and so the interface's dipole. Melting eight pairs again in r²SCAN moved their mean barriers by up to 0.7 eV, and the standard errors leave that out.", "A stack has a gap if r²SCAN gives it over 0.3 eV at its one k-point. The others are averaged in, and the mean is unsound if they are the majority.", "By our own rule, a cell is partly crystallised if its cations' strongest Bragg peak is over half a perfect crystal's. Glassy ones have 0.15 to 0.4 of it, and some lie between.", "The hybrid's gaps of these glasses can miss those of real films by about 2 eV either way. Silica's is 9.9 eV against a measured 8.9 (Afanas'ev and Stesmans, 2000)."], "this_stack": {"electron_barrier_ev": 1.591, "hole_barrier_ev": 2.863, "r2scan_gap_at_one_k_point_ev": 1.197}, "mean_of_all_stacks": {"electron_barrier_ev": 1.389, "hole_barrier_ev": 3.064, "percent_with_a_gap": 100.0}, "partly_crystallised": false, "strongest_bragg_peak_of_the_cations": 0.334, "mean_atom_of_the_channel_faces": {"bonds_to_insulator_anions": 2.0, "bonds_to_insulator_cations": 0.0, "bonds_along_the_face": 0.0, "share_with_under_four_bonds": 0.0}, "largest_force_left_ev_angstrom": 0.108, "quench_ps": 13.8, "structure_from_learned_potential": {"lattice_angstrom": [[10.88, 0.0, 0.0], [0.0, 10.88, 0.0], [0.0, 0.0, 32.836]], "sites_fractional": [["Si", 0.0094, 0.0162, 0.4104], ["Si", 0.2177, 0.2262, 0.419], ["Si", 0.9684, 0.476, 0.4139], ["Si", 0.2638, 0.79, 0.4164], ["Si", 0.4851, 0.9849, 0.4111], ["Si", 0.7561, 0.269, 0.4141], ["Si", 0.5142, 0.5244, 0.4136], ["Si", 0.732, 0.7245, 0.4152], ["Si", 0.1206, 0.3725, 0.3758], ["Si", 0.3674, 0.1284, 0.3741], ["Si", 0.1244, 0.88, 0.3707], ["Si", 0.3649, 0.6317, 0.3762], ["Si", 0.6173, 0.3774, 0.3725], ["Si", 0.8673, 0.1287, 0.3724], ["Si", 0.627, 0.8709, 0.3731], ["Si", 0.8723, 0.6225, 0.3724], ["Si", 0.9987, 0.2502, 0.3316], ["Si", 0.2509, 0.0025, 0.3303], ["Si", 0.9991, 0.749, 0.3318], ["Si", 0.2477, 0.4988, 0.3339], ["Si", 0.4955, 0.2492, 0.3319], ["Si", 0.7491, 0.998, 0.3316], ["Si", 0.497, 0.7478, 0.3321], ["Si", 0.747, 0.4988, 0.3308], ["Si", 0.125, 0.125, 0.2899], ["Si", 0.375, 0.375, 0.2899], ["Si", 0.125, 0.625, 0.2899], ["Si", 0.375, 0.875, 0.2899], ["Si", 0.625, 0.125, 0.2899], ["Si", 0.875, 0.375, 0.2899], ["Si", 0.625, 0.625, 0.2899], ["Si", 0.875, 0.875, 0.2899], ["Si", 0.0, 0.0, 0.2485], ["Si", 0.25, 0.25, 0.2485], ["Si", 0.0, 0.5, 0.2485], ["Si", 0.25, 0.75, 0.2485], ["Si", 0.5, 0.0, 0.2485], ["Si", 0.75, 0.25, 0.2485], ["Si", 0.5, 0.5, 0.2485], ["Si", 0.75, 0.75, 0.2485], ["Si", 0.125, 0.375, 0.2071], ["Si", 0.375, 0.125, 0.2071], ["Si", 0.125, 0.875, 0.2071], ["Si", 0.375, 0.625, 0.2071], ["Si", 0.625, 0.375, 0.2071], ["Si", 0.875, 0.125, 0.2071], ["Si", 0.625, 0.875, 0.2071], ["Si", 0.875, 0.625, 0.2071], ["Si", 0.0, 0.25, 0.1657], ["Si", 0.25, 0.0, 0.1657], ["Si", 0.0, 0.75, 0.1657], ["Si", 0.25, 0.5, 0.1657], ["Si", 0.5, 0.25, 0.1657], ["Si", 0.75, 0.0, 0.1657], ["Si", 0.5, 0.75, 0.1657], ["Si", 0.75, 0.5, 0.1657], ["Si", 0.125, 0.125, 0.1242], ["Si", 0.375, 0.375, 0.1242], ["Si", 0.125, 0.625, 0.1242], ["Si", 0.375, 0.875, 0.1242], ["Si", 0.625, 0.125, 0.1242], ["Si", 0.875, 0.375, 0.1242], ["Si", 0.625, 0.625, 0.1242], ["Si", 0.875, 0.875, 0.1242], ["Si", 0.9994, 0.0014, 0.0823], ["Si", 0.2513, 0.248, 0.0823], ["Si", 0.0023, 0.4955, 0.0826], ["Si", 0.2513, 0.7499, 0.0834], ["Si", 0.5004, 0.9983, 0.0839], ["Si", 0.7513, 0.2514, 0.0837], ["Si", 0.5026, 0.5003, 0.0815], ["Si", 0.7478, 0.7498, 0.0823], ["Si", 0.1274, 0.368, 0.0397], ["Si", 0.3785, 0.1224, 0.0424], ["Si", 0.1239, 0.8729, 0.0421], ["Si", 0.3807, 0.6317, 0.0408], ["Si", 0.6312, 0.3738, 0.0406], ["Si", 0.8751, 0.13, 0.0417], ["Si", 0.6218, 0.8754, 0.0413], ["Si", 0.8718, 0.6203, 0.0426], ["Si", 0.9802, 0.2667, 0.9969], ["Si", 0.2658, 0.9819, 0.0024], ["Si", 0.017, 0.7236, 0.0035], ["Si", 0.2355, 0.519, 0.0033], ["Si", 0.5256, 0.225, 0.0014], ["Si", 0.7324, 0.0198, 0.0033], ["Si", 0.479, 0.7808, 0.9956], ["Si", 0.7768, 0.4781, 0.9981], ["Sr", 0.7339, 0.4398, 0.8713], ["O", 0.0482, 0.2272, 0.5509], ["O", 0.1836, 0.3754, 0.8907], ["O", 0.2091, 0.0403, 0.9618], ["O", 0.6556, 0.2486, 0.7098], ["Sr", 0.4613, 0.7443, 0.8636], ["O", 0.5497, 0.7883, 0.7954], ["Sr", 0.8009, 0.5467, 0.5059], ["O", 0.9578, 0.705, 0.5284], ["O", 0.5148, 0.9304, 0.5614], ["Sr", 0.4817, 0.7832, 0.6187], ["Hf", 0.1962, 0.6217, 0.812], ["O", 0.0079, 0.89, 0.6146], ["O", 0.1048, 0.7981, 0.8731], ["Sr", 0.4925, 0.2322, 0.4788], ["O", 0.3052, 0.4604, 0.6943], ["Hf", 0.4653, 0.5254, 0.5166], ["O", 0.3712, 0.134, 0.5305], ["O", 0.837, 0.5406, 0.7329], ["O", 0.0018, 0.9705, 0.7106], ["O", 0.3012, 0.5509, 0.5392], ["O", 0.2934, 0.7807, 0.8112], ["O", 0.013, 0.9809, 0.5265], ["O", 0.8086, 0.6492, 0.8746], ["O", 0.1238, 0.6192, 0.9952], ["O", 0.2355, 0.1321, 0.7079], ["O", 0.2842, 0.6009, 0.8687], ["Sr", 0.975, 0.7547, 0.7474], ["Sr", 0.139, 0.6154, 0.4971], ["Hf", 0.1943, 0.9294, 0.8422], ["Sr", 0.2146, 0.023, 0.4976], ["O", 0.0623, 0.9217, 0.7993], ["O", 0.2338, 0.8544, 0.7269], ["Hf", 0.347, 0.42, 0.8627], ["Sr", 0.8563, 0.8436, 0.665], ["O", 0.992, 0.5252, 0.459], ["Hf", 0.2736, 0.6336, 0.7012], ["O", 0.8019, 0.9559, 0.9667], ["O", 0.5853, 0.1266, 0.6057], ["Sr", 0.2482, 0.3244, 0.7502], ["O", 0.9236, 0.2956, 0.8614], ["Hf", 0.3998, 0.0772, 0.5882], ["O", 0.363, 0.2417, 0.6139], ["Sr", 0.1923, 0.3048, 0.6548], ["O", 0.206, 0.783, 0.4614], ["Hf", 0.4333, 0.1064, 0.8186], ["O", 0.5092, 0.3724, 0.5401], ["O", 0.9468, 0.9516, 0.4492], ["Sr", 0.3806, 0.1082, 0.9221], ["Hf", 0.6774, 0.9139, 0.7698], ["O", 0.2898, 0.017, 0.79], ["Sr", 0.6283, 0.3348, 0.6009], ["O", 0.2823, 0.4943, 0.9579], ["Sr", 0.6336, 0.6139, 0.7498], ["Sr", 0.8961, 0.0714, 0.8231], ["O", 0.7247, 0.3594, 0.7975], ["Sr", 0.1949, 0.9328, 0.6583], ["O", 0.4577, 0.2316, 0.7733], ["O", 0.6228, 0.6229, 0.4277], ["O", 0.8647, 0.3703, 0.4229], ["O", 0.6245, 0.1168, 0.9874], ["Hf", 0.9206, 0.4901, 0.6832], ["O", 0.4031, 0.9693, 0.6403], ["O", 0.0169, 0.6145, 0.8203], ["O", 0.2675, 0.2621, 0.4631], ["Sr", 0.4693, 0.1247, 0.6874], ["Hf", 0.0284, 0.0474, 0.5853], ["O", 0.5285, 0.7332, 0.9517], ["Hf", 0.6866, 0.9931, 0.5813], ["O", 0.3737, 0.9688, 0.8639], ["O", 0.7243, 0.5282, 0.9554], ["O", 0.5106, 0.4887, 0.8785], ["O", 0.5923, 0.6434, 0.5287], ["O", 0.0141, 0.1774, 0.6325], ["Hf", 0.6464, 0.2219, 0.768], ["O", 0.9871, 0.6553, 0.6703], ["O", 0.4717, 0.2789, 0.9596], ["Sr", 0.0838, 0.6703, 0.6035], ["O", 0.6103, 0.0749, 0.8163], ["Hf", 0.1311, 0.0353, 0.7482], ["O", 0.0502, 0.1824, 0.7727], ["O", 0.7544, 0.9379, 0.524], ["O", 0.384, 0.8784, 0.4257], ["O", 0.1149, 0.0817, 0.8727], ["Sr", 0.2549, 0.3197, 0.5509], ["Hf", 0.9163, 0.7704, 0.8486], ["Sr", 0.9426, 0.4021, 0.784], ["O", 0.8289, 0.3819, 0.643], ["O", 0.4311, 0.6942, 0.7252], ["O", 0.5379, 0.0299, 0.4538], ["O", 0.0685, 0.4419, 0.6061], ["Hf", 0.0625, 0.2458, 0.8933], ["O", 0.2812, 0.4539, 0.8075], ["Hf", 0.9009, 0.8572, 0.5009], ["O", 0.4634, 0.4718, 0.4572], ["Sr", 0.8686, 0.1734, 0.5076], ["O", 0.0126, 0.2135, 0.9513], ["O", 0.1146, 0.1138, 0.4299], ["Sr", 0.501, 0.5005, 0.9532], ["Sr", 0.5706, 0.846, 0.4956], ["O", 0.3937, 0.2354, 0.8598], ["O", 0.0263, 0.3706, 0.7097], ["O", 0.8222, 0.836, 0.8014], ["Sr", 0.8857, 0.1755, 0.697], ["O", 0.7266, 0.8056, 0.7254], ["O", 0.1628, 0.6146, 0.7513], ["Sr", 0.7576, 0.7561, 0.9376], ["O", 0.7712, 0.0792, 0.7592], ["O", 0.2126, 0.0266, 0.5847], ["Hf", 0.3886, 0.847, 0.7596], ["O", 0.5094, 0.9766, 0.7441], ["Sr", 0.1199, 0.6015, 0.917], ["Hf", 0.9416, 0.3184, 0.5938], ["O", 0.837, 0.1106, 0.5805], ["O", 0.9772, 0.7522, 0.9571], ["O", 0.8162, 0.3709, 0.5524], ["O", 0.7791, 0.7588, 0.4611], ["O", 0.3739, 0.8856, 0.9854], ["O", 0.8725, 0.9118, 0.8814], ["O", 0.693, 0.8641, 0.6209], ["Sr", 0.0059, 0.966, 0.9361], ["O", 0.8845, 0.379, 0.9862], ["O", 0.7104, 0.2331, 0.4588], ["O", 0.2656, 0.7089, 0.646]]}, "structure_after_r2scan": {"lattice_angstrom": [[10.88, 0.0, 0.0], [0.0, 10.88, 0.0], [0.0, 0.0, 32.836]], "sites_fractional": [["Si", 0.0122, 0.0185, 0.4086], ["Si", 0.2211, 0.2264, 0.4176], ["Si", 0.9681, 0.4756, 0.4139], ["Si", 0.263, 0.7911, 0.4149], ["Si", 0.484, 0.9864, 0.4103], ["Si", 0.7592, 0.2663, 0.4133], ["Si", 0.5159, 0.5283, 0.4136], ["Si", 0.7342, 0.7269, 0.4153], ["Si", 0.1224, 0.3746, 0.3759], ["Si", 0.3685, 0.1293, 0.3731], ["Si", 0.1243, 0.8803, 0.3696], ["Si", 0.3664, 0.6323, 0.3759], ["Si", 0.618, 0.3783, 0.3734], ["Si", 0.8685, 0.1289, 0.3713], ["Si", 0.6284, 0.8731, 0.3735], ["Si", 0.8729, 0.6234, 0.3727], ["Si", 0.0002, 0.2517, 0.3313], ["Si", 0.2516, 0.0029, 0.3296], ["Si", 0.9988, 0.7485, 0.3313], ["Si", 0.2489, 0.4994, 0.3334], ["Si", 0.4972, 0.2507, 0.3317], ["Si", 0.7496, 0.998, 0.3311], ["Si", 0.4988, 0.7494, 0.3321], ["Si", 0.7476, 0.4993, 0.331], ["Si", 0.125, 0.125, 0.2899], ["Si", 0.375, 0.375, 0.2899], ["Si", 0.125, 0.625, 0.2899], ["Si", 0.375, 0.875, 0.2899], ["Si", 0.625, 0.125, 0.2899], ["Si", 0.875, 0.375, 0.2899], ["Si", 0.625, 0.625, 0.2899], ["Si", 0.875, 0.875, 0.2899], ["Si", 0.0, 0.0, 0.2485], ["Si", 0.25, 0.25, 0.2485], ["Si", 0.0, 0.5, 0.2485], ["Si", 0.25, 0.75, 0.2485], ["Si", 0.5, 0.0, 0.2485], ["Si", 0.75, 0.25, 0.2485], ["Si", 0.5, 0.5, 0.2485], ["Si", 0.75, 0.75, 0.2485], ["Si", 0.125, 0.375, 0.2071], ["Si", 0.375, 0.125, 0.2071], ["Si", 0.125, 0.875, 0.2071], ["Si", 0.375, 0.625, 0.2071], ["Si", 0.625, 0.375, 0.2071], ["Si", 0.875, 0.125, 0.2071], ["Si", 0.625, 0.875, 0.2071], ["Si", 0.875, 0.625, 0.2071], ["Si", 0.0, 0.25, 0.1657], ["Si", 0.25, 0.0, 0.1657], ["Si", 0.0, 0.75, 0.1657], ["Si", 0.25, 0.5, 0.1657], ["Si", 0.5, 0.25, 0.1657], ["Si", 0.75, 0.0, 0.1657], ["Si", 0.5, 0.75, 0.1657], ["Si", 0.75, 0.5, 0.1657], ["Si", 0.125, 0.125, 0.1242], ["Si", 0.375, 0.375, 0.1242], ["Si", 0.125, 0.625, 0.1242], ["Si", 0.375, 0.875, 0.1242], ["Si", 0.625, 0.125, 0.1242], ["Si", 0.875, 0.375, 0.1242], ["Si", 0.625, 0.625, 0.1242], ["Si", 0.875, 0.875, 0.1242], ["Si", 0.0001, 0.0006, 0.0821], ["Si", 0.2522, 0.2472, 0.0824], ["Si", 0.0035, 0.4944, 0.0826], ["Si", 0.252, 0.7495, 0.0831], ["Si", 0.5012, 0.9975, 0.0837], ["Si", 0.7531, 0.2496, 0.0836], ["Si", 0.5035, 0.4997, 0.0816], ["Si", 0.749, 0.7487, 0.0824], ["Si", 0.129, 0.3675, 0.0395], ["Si", 0.3792, 0.1225, 0.0421], ["Si", 0.125, 0.8731, 0.0416], ["Si", 0.3825, 0.6311, 0.0407], ["Si", 0.6327, 0.3732, 0.0408], ["Si", 0.8762, 0.1278, 0.0409], ["Si", 0.6244, 0.8745, 0.0412], ["Si", 0.8737, 0.6196, 0.0427], ["Si", 0.9817, 0.2662, 0.9972], ["Si", 0.2685, 0.9814, 0.0017], ["Si", 0.0201, 0.7214, 0.0035], ["Si", 0.2382, 0.518, 0.0032], ["Si", 0.5274, 0.2249, 0.0014], ["Si", 0.7328, 0.0185, 0.0021], ["Si", 0.4821, 0.7797, 0.9959], ["Si", 0.7791, 0.4769, 0.9983], ["Sr", 0.7435, 0.4316, 0.8722], ["O", 0.0568, 0.2414, 0.5536], ["O", 0.1876, 0.3718, 0.8896], ["O", 0.2158, 0.0376, 0.96], ["O", 0.6643, 0.2352, 0.7115], ["Sr", 0.4694, 0.735, 0.8639], ["O", 0.5613, 0.7805, 0.7949], ["Sr", 0.8054, 0.5562, 0.5087], ["O", 0.9672, 0.7106, 0.5273], ["O", 0.5267, 0.934, 0.5607], ["Sr", 0.4946, 0.7861, 0.6169], ["Hf", 0.2094, 0.6126, 0.8107], ["O", 0.0215, 0.8897, 0.6118], ["O", 0.113, 0.7941, 0.8734], ["Sr", 0.5006, 0.2371, 0.4771], ["O", 0.3165, 0.4568, 0.6917], ["Hf", 0.4661, 0.5327, 0.5168], ["O", 0.3836, 0.1336, 0.5287], ["O", 0.8555, 0.5365, 0.73], ["O", 0.016, 0.9652, 0.7098], ["O", 0.301, 0.5514, 0.5395], ["O", 0.3045, 0.7721, 0.8108], ["O", 0.0231, 0.9917, 0.524], ["O", 0.8291, 0.638, 0.8758], ["O", 0.1262, 0.6174, 0.9942], ["O", 0.2483, 0.1264, 0.7072], ["O", 0.2905, 0.5939, 0.8685], ["Sr", 0.9861, 0.7433, 0.7461], ["Sr", 0.1426, 0.6145, 0.4945], ["Hf", 0.2037, 0.9229, 0.8422], ["Sr", 0.2298, 0.02, 0.4942], ["O", 0.0742, 0.9158, 0.7985], ["O", 0.2486, 0.8459, 0.7258], ["Hf", 0.3547, 0.4134, 0.8636], ["Sr", 0.8708, 0.8448, 0.6639], ["O", 0.9878, 0.5233, 0.4597], ["Hf", 0.2876, 0.6301, 0.6998], ["O", 0.7996, 0.9566, 0.9642], ["O", 0.5959, 0.1318, 0.6034], ["Sr", 0.2586, 0.3219, 0.7486], ["O", 0.9327, 0.285, 0.8621], ["Hf", 0.4119, 0.0804, 0.587], ["O", 0.376, 0.2479, 0.611], ["Sr", 0.201, 0.2971, 0.6533], ["O", 0.2048, 0.7864, 0.4602], ["Hf", 0.44, 0.1015, 0.8203], ["O", 0.5134, 0.3794, 0.5386], ["O", 0.949, 0.9523, 0.447], ["Sr", 0.4024, 0.0934, 0.9247], ["Hf", 0.69, 0.9052, 0.7693], ["O", 0.3029, 0.009, 0.7896], ["Sr", 0.6222, 0.3408, 0.602], ["O", 0.2855, 0.4922, 0.9578], ["Sr", 0.6521, 0.6065, 0.7489], ["Sr", 0.9104, 0.0671, 0.8235], ["O", 0.735, 0.3534, 0.797], ["Sr", 0.2061, 0.9299, 0.6573], ["O", 0.4654, 0.2237, 0.7741], ["O", 0.6241, 0.6267, 0.4284], ["O", 0.8695, 0.365, 0.4223], ["O", 0.6233, 0.1145, 0.9862], ["Hf", 0.9398, 0.4845, 0.6788], ["O", 0.413, 0.9714, 0.6385], ["O", 0.0299, 0.6105, 0.818], ["O", 0.2724, 0.2597, 0.4621], ["Sr", 0.4798, 0.1176, 0.6885], ["Hf", 0.0392, 0.0497, 0.5842], ["O", 0.5322, 0.7322, 0.9519], ["Hf", 0.698, 0.9978, 0.5804], ["O", 0.3817, 0.9612, 0.8645], ["O", 0.7267, 0.5279, 0.9556], ["O", 0.5183, 0.4856, 0.8786], ["O", 0.5913, 0.6502, 0.5313], ["O", 0.0191, 0.1718, 0.6332], ["Hf", 0.6544, 0.2129, 0.7695], ["O", 0.9997, 0.6582, 0.67], ["O", 0.474, 0.2786, 0.9593], ["Sr", 0.0966, 0.6676, 0.6033], ["O", 0.6158, 0.0678, 0.817], ["Hf", 0.1443, 0.028, 0.7479], ["O", 0.061, 0.1756, 0.7709], ["O", 0.7654, 0.9402, 0.5239], ["O", 0.3819, 0.8807, 0.4243], ["O", 0.1199, 0.0755, 0.8712], ["Sr", 0.267, 0.3153, 0.5474], ["Hf", 0.9279, 0.7632, 0.8484], ["Sr", 0.9521, 0.4002, 0.7818], ["O", 0.8247, 0.3761, 0.6452], ["O", 0.4454, 0.6851, 0.7247], ["O", 0.5322, 0.0317, 0.4537], ["O", 0.0507, 0.4458, 0.6179], ["Hf", 0.0719, 0.2386, 0.8939], ["O", 0.2946, 0.4444, 0.8076], ["Hf", 0.9114, 0.8635, 0.4997], ["O", 0.4629, 0.4795, 0.4576], ["Sr", 0.8832, 0.1879, 0.5067], ["O", 0.0178, 0.2118, 0.9519], ["O", 0.1175, 0.1147, 0.4286], ["Sr", 0.5045, 0.4993, 0.9536], ["Sr", 0.5816, 0.8525, 0.495], ["O", 0.4009, 0.2284, 0.8621], ["O", 0.0387, 0.3642, 0.7086], ["O", 0.8319, 0.8215, 0.8006], ["Sr", 0.8985, 0.1717, 0.6999], ["O", 0.7416, 0.8007, 0.7243], ["O", 0.1788, 0.6038, 0.7501], ["Sr", 0.7625, 0.7525, 0.9367], ["O", 0.7826, 0.0713, 0.7613], ["O", 0.2228, 0.0356, 0.5839], ["Hf", 0.4027, 0.8385, 0.7593], ["O", 0.5239, 0.965, 0.7418], ["Sr", 0.1229, 0.5957, 0.9162], ["Hf", 0.9372, 0.3136, 0.5965], ["O", 0.8482, 0.117, 0.5793], ["O", 0.9791, 0.7512, 0.9572], ["O", 0.8203, 0.3755, 0.5536], ["O", 0.7839, 0.7621, 0.4611], ["O", 0.3781, 0.8855, 0.9852], ["O", 0.8789, 0.9052, 0.8802], ["O", 0.7043, 0.8709, 0.6207], ["Sr", 0.0093, 0.9624, 0.9362], ["O", 0.8856, 0.3772, 0.9855], ["O", 0.717, 0.2262, 0.4581], ["O", 0.2808, 0.7077, 0.6447]]}, "definitions": "The barrier for holes is the channel's valence edge less the insulator's, and that for electrons is the insulator's conduction edge less the channel's. By our own rule, the glass's valence edge passes over one filled level for every 20 anions, which in oxides usually puts it 0.2 to 0.7 eV under the highest, and with nitrogen can put it further. Its conduction edge passes over up to as many empty levels that are spread over fewer than ten atoms.", "run_times": ["r²SCAN and HSE06 on the channel's crystal in our DFT code (8 atoms): 26 s on 16 vCPUs (Intel Xeon).", "melt, quench and vibrations of the glass with PET-MAD, 6 runs (101 atoms): 1,459 to 1,551 s each on 4 vCPUs (AMD EPYC).", "r²SCAN relaxation of the glass in our DFT code, 6 runs (101 atoms): 190 to 636 s each on 16 vCPUs (AMD EPYC, Intel Xeon).", "levels of the glass in our DFT code, once with HSE06 and twice with dielectric-dependent PBE0, 6 runs (101 atoms): 449 to 887 s each on 16 vCPUs (AMD EPYC, Intel Xeon).", "melt and quench of the insulator on the channel with PET-MAD, 10 runs (212 atoms): 566 to 1,265 s each on 16 vCPUs (AMD EPYC, Intel Xeon).", "r²SCAN relaxation of the stack in our DFT code, 10 runs (212 atoms): 195 to 474 s each on 16 vCPUs (AMD EPYC, Intel Xeon)."]}